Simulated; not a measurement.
{"film": "amorphous InGaZnO₄ (cooled at 270 K/ps)", "defect": "one H in an oxygen vacancy", "series": "Single H atoms in oxygen vacancies in amorphous InGaZnO₄ (cooled at 270 K/ps), from site to site", "method": "Plane-wave PAW DFT in our DFT code, at the one k-point (¼, ¼, ¼) and at the film's own fixed lattice. r²SCAN found the structures, with the middle of a smooth cutoff at 330 eV in the searches and then at 540 eV. HSE06, DD-PBE0 and HISS are single points at those structures, at 510 eV. DD-PBE0 has 1/ε∞ = 0.279 of exact exchange, by the film's calculated ε∞, and HISS is a double range-separated hybrid. An even number of electrons was relaxed without spin, and then tested for a lower magnetic state in r²SCAN, but in the hybrids only at saddles with a narrow gap. \"HSE06, relaxed\" is no single point, but has each structure converged again in HSE06. At each charge DFT relaxed starting structures about the site, and for a full shell that stayed there a learned potential proposed more. The lowest form at the site was taken, which needn't be the lowest in the cell. Where hops were searched, it then settled, step by step, into any lower minimum that it reaches with its electrons kept, either over less than 0.2 eV or, if that minimum is no hop away, by a way no higher than its lowest hop. Values are for the settled form unless they say otherwise. Only forms with the H on metal were searched, and a hydroxyl beside trapped electrons may lie lower. Further electrons count as the defect's if a metal within 4.2 Å of the H has a good share of them, so their trap may be a new bond beside it. Some starts at −1 moved metals or an O by 1 to 3 Å to make room for one, and how fast such a form arises is unknown. The learned potential followed up only the first round of those starts, and only where that gave a new or lower form. A formation energy has the Fermi level at the conduction edge, counts O from ½O₂ and H from ½H₂ at rest, and has Kumagai and Oba's correction for a charge's images. A level (q/q′) is the Fermi level at which those charges tie. Levels are counted from the same method's conduction edge in the perfect cell, with its atoms at rest, so a negative one is in the gap and a positive one in the band. That edge is at Γ, from a 2×2×2 mesh. Electrons that spread over more than a quarter of the atoms are the band's, and give no value. Atoms' shares and charges, lengths and harmonic wavenumbers are r²SCAN's. A free energy adds the ideal gas and three modes for each atom that comes or goes, and no other change in the film's vibrations or edges. To see whether the glass itself had relaxed, each full shell's form was undone, with any missing O put back in the best of up to 25 holes. A form one hop away wasn't, and may include such a gain. It's the end of one of the lowest few hops, and others may end lower. In, Ga and Zn count as bonded to O within 2.65, 2.35 and 2.5 Å, and to H within 2.45, 2.2 and 2.25. A bond to O is broken or made if it passes that by 0.15 Å on both sides. Coordinates are in Å from the O, the vacant site, the H or the middle of two H.", "film's_making": "The film is modelled by 8 cubic, periodic and stoichiometric cells of 168 atoms, with no surface and no hydrogen of their own. A learned potential cooled each from a melt, at 270 K/ps from 1,900 to 700 K, at no pressure. r²SCAN relaxed the cells to zero pressure, though a cube keeps a shear stress of about 1 GPa, and aged them: it put a vacancy (neutral, and +2) or a proton at each O, or a hydride beside each metal atom, relaxed, undid that and relaxed again, and kept any form that was over 0.04 eV lower with no O–O or metal–metal bond. A wider search can still find lower ones. A sputtered or ALD film isn't made so, and its structure may differ.", "known_errors": "At 34 sites r²SCAN's search was repeated with twice the effort and another seed. Of their 60 forms, 49 kept their energy within 0.05 eV. Seven came out lower, by up to 0.4 eV (about 30% of r²SCAN's gap), and four higher, by up to 0.75. Forms in five compositions were relaxed again in cells eight times as large, in r²SCAN at the lower cutoff and with no new search. Some bare vacancies then gave their electrons to the band, and fell by 0.4 to 1.5 eV (30% of r²SCAN's gap or more), so the small cell can hold forms that a film wouldn't. They were all three neutral ones whose filled level lay within 0.3 eV of the conduction edge, three of 13 from there to 0.7, and seven of nine at +1 within 0.6, but none of 13 deeper forms. With electrons kept at the defect, 39 levels moved by 0.05 eV (root mean square; 4% of that gap), and 81 formation energies by 0.06, but 20 others, in which more than five atoms move over 0.5 Å, by 0.18 (15%). At the same structures, 16 r²SCAN levels differed in VASP by 0.04 eV, and 40 formation energies by 0.07 (root mean squares; 3 and 5% of the gap). From each method's conduction edge, 29 levels lay on average 0.57 eV higher in r²SCAN than in the RPA with G₀W₀'s edge, and 0.40 higher in HSE06 (19 and 14% of G₀W₀'s gap). DD-PBE0's and HISS's differed from the RPA's by 2 and 5% of it (root mean squares), though their gaps are 17% wider. Those tests were made before starts that rearrange the film were added at −1. With about twice the starts, that form's energy then stayed within 0.05 eV at 11 of 16 sites, fell at two, by up to 0.7 eV (about half of r²SCAN's gap), and rose at three, by up to 0.5. In cells eight times as large, 20 forms with two electrons trapped beside one H were relaxed again too. Five of the nine whose filled level lay over r²SCAN's conduction edge or within 0.3 eV of it gave them to the band, but none of 11 deeper ones. With their electrons kept, their levels moved by 0.05 eV (root mean square; 3% of r²SCAN's gap). ", "lab_check": "We found no measured thermodynamic level or formation energy of this defect in an amorphous film, so those and their trends with composition are unchecked. In crystalline ZnO, r²SCAN makes H on an O site a shallow donor, as is observed. Five of hydrogen's harmonic wavenumbers in crystalline ZnO and In₂O₃ were 5.3% from measured ones in r²SCAN (root mean square, with the stretches' anharmonicity taken out), which just misses our bar of 5%. This defect's two were 8% low and 5% high. HSE06's gap of amorphous InGaZnO₄ is 21% under measured ones, and DD-PBE0's and HISS's are 8 to 9% over.", "cell": {"atoms": "In24 Ga24 Zn24 O96", "side_Å": 12.96, "film's_density_g/cm³": 5.75}, "site": "cell 8, site 107 (GaZn3), an O that was chosen at random, apart from its cell's others", "that_O_in_the_perfect_film": {"its_metals_(and_how_many_O_each_has)": "Ga at 1.89 Å (4 O), Zn at 2.04 Å (4 O), Zn at 2.04 Å (4 O), Zn at 2.10 Å (4 O)", "Bader_charge_e": -1.3, "electron's_potential_energy_over_the_mean_at_O_eV": 0.13, "atoms_within_3.5_Å_xyz": "O 0.00 0.00 0.00; Ga -0.36 1.59 0.95; Zn 1.79 0.30 -0.93; Zn -0.35 -1.07 1.70; Zn -1.61 -1.04 -0.84; O -1.21 0.61 2.25; Zn -0.66 1.80 -2.05; O -0.39 -2.61 -1.00; O -1.38 2.50 -0.28; O 1.28 1.95 -1.76; O -1.97 -2.08 0.93; O 1.77 -1.17 -2.27; O 3.16 0.06 0.33; O 0.99 2.62 1.68; Ga 1.36 -2.80 -1.45; O -0.72 0.39 -3.35"}, "cell's_gap_eV": {"r²SCAN": 1.33, "HSE06": 2.42, "DD-PBE0": 3.39, "HISS": 3.34, "HSE06, relaxed": 2.45}, "calculated_static_permittivity_in_the_correction": 12.3, "charges": [{"charge": "+1", "starting_structures": "28", "hydrogen_is": "H on metal", "hydrogen": [{"nearest_O_Å": 2.521, "its_metals": "Ga at 1.64 Å (3 O), Zn at 1.86 Å (3 O)", "Bader_charge_e": -0.48}], "from_the_chosen_site_Å": 0.57, "film's_change": {"furthest_move": "Zn by 0.70 Å", "move_over_0.5_Å": "1 Zn", "bonds_made": "1 Zn–O"}, "atoms_within_3.5_Å_xyz": "H 0.00 0.00 0.00; Ga -0.65 1.29 0.78; Zn 1.48 0.14 -1.12; Zn -1.04 -1.52 1.51; O -1.73 0.24 1.81; O 2.70 -0.19 0.24; O 0.85 1.72 -1.95; O -0.74 -2.63 -0.67; O -1.72 2.20 -0.42; O 0.56 2.39 1.62; Zn -1.10 1.60 -2.23; O 1.23 -1.39 -2.32; Zn -2.54 -1.80 -1.14; O 0.70 0.21 3.36; Ga 0.89 -3.03 -1.46", "H's_wavenumbers_cm⁻¹": [1645, 924, 599], "of_which_the_images'_correction_in_r²SCAN_eV": 0.11, "to_add_for_a_free_energy_eV": {"for its H, against 0.05 bar of H₂": {"100 °C": 0.31, "250 °C": 0.43}, "note": "Those two gases can't be in equilibrium together. In H₂, water sets a far lower potential for O, which wasn't calculated."}}, {"charge": "0", "starting_structures": "3, of which 3 gave electrons to the conduction band"}, {"charge": "−1", "starting_structures": "72, of which 42 gave electrons to the conduction band, 18 were passed over, as undoing such a form left the glass itself lower, 7 went to another place or bonding and 2 trapped their charge elsewhere in the film", "hydrogen_is": "H on metal", "hydrogen": [{"nearest_O_Å": 2.43, "its_metals": "Zn at 1.55 Å (2 O), Zn at 1.88 Å (4 O)", "Bader_charge_e": -0.4}], "trapped_electrons": {"of_the_highest_filled_level": "Ga with 3 O has 16% (and gains 0.55 e), Zn with 3 O has 13% (and gains 0.32 e)", "closest_of_those_metals": "Ga–Zn at 2.53 Å, against 3.14 in the perfect film"}, "from_the_chosen_site_Å": 2.11, "film's_change": {"furthest_move": "O by 1.10 Å", "move_over_0.5_Å": "3 O and 2 Zn", "bonds_broken": "2 Zn–O", "bonds_made": "1 Zn–O"}, "H's_wavenumbers_cm⁻¹": [1852, 597, 357], "trapped_electrons'_Kohn–Sham_level_eV": {"r²SCAN": 0.47, "HSE06": 0.23, "DD-PBE0": -0.47, "HISS": 0.08, "HSE06, relaxed": -0.22}, "of_which_the_images'_correction_in_r²SCAN_eV": 0.09, "to_add_for_a_free_energy_eV": {"for its H, against 0.05 bar of H₂": {"100 °C": 0.28}, "note": "Those two gases can't be in equilibrium together. In H₂, water sets a far lower potential for O, which wasn't calculated."}}], "stable_charge_at_the_conduction_edge,_before_any_hop": {"r²SCAN": "+1", "HSE06": "+1", "DD-PBE0": "+1", "HISS": "+1", "HSE06, relaxed": "+1"}, "those_methods_agree_on_it": true, "notes": ["At charge −1, in r²SCAN, HSE06, HISS and relaxed HSE06, the highest filled level lies over the conduction edge or within 0.3 eV of it, so in a larger cell the band may take its electrons.", "At charge −1, a start whose charge was trapped further off, and so doesn't count as this defect's, lay 0.7 eV lower in the search.", "At charge −1, a start in which the vacancy or its H went to another place or bonding lay 0.2 eV lower in the search.", "At charge −1, the film doesn't go back once the defect is undone, but in r²SCAN stays 0.29 eV over where it began."], "note_on_the_runs": "A run of rough relaxations has up to four, with the time of all and the steps of the longest.", "run_times": ["rough r²SCAN relaxations of a search, in our DFT code, 15 runs (168 atoms): 49 to 428 s each on 8 vCPUs (AMD EPYC, Intel Xeon).", "relaxations with a learned potential, and not DFT, 2 runs (168 atoms): 6 to 7 s each on one shared H100.", "rough r²SCAN relaxations of a search, in our DFT code, 53 runs (168 atoms): 121 to 4,999 s each on 4 vCPUs (AMD EPYC, Intel Xeon).", "r²SCAN relaxation and single point, in our DFT code, 4 runs (168 atoms): 183 to 482 s each on 8 vCPUs (AMD EPYC, Intel Xeon).", "single points in HSE06, DD-PBE0, HISS, with the search for lower states, in our DFT code, 2 runs (168 atoms): 38 to 39 s each on one H200.", "HSE06 relaxation and single point, in our DFT code, 2 runs (168 atoms): 20 to 21 s each on one H200.", "r²SCAN force constants by finite differences, in our DFT code, 3 runs (168 atoms): 210 to 322 s each on 8 vCPUs (AMD EPYC, Intel Xeon).", "single points in HSE06, DD-PBE0, HISS, with the search for lower states, in our DFT code (168 atoms): 63 s on one H100.", "HSE06 relaxation and single point, in our DFT code (168 atoms): 25 s on one H100.", "the molecule O₂ in each method, in our DFT code (2 atoms): 69 s on one H200.", "the molecule H₂ in each method, in our DFT code (2 atoms): 52 s on one H200.", "single points in r²SCAN, HSE06, DD-PBE0, HISS, with the search for lower states, in our DFT code (168 atoms): 117 s on one H200.", "single points in HSE06, with the search for lower states, in our DFT code (168 atoms): 37 s on one H200."]}